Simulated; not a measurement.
{"formula": "Sc2NiIn", "space_group": "P4/mmm", "property": "optical response and colour of a metal", "method": {"name": "r²SCAN", "program": "dft", "known_error": "In our tests on 21 metals, its reflectance near 633 nm missed the measured one by 4 percentage points in the median, but by 19 to 28 in copper, TiN and AuAl₂, and in an earlier test by 38 in VN."}, "notes": ["The spectrum is that of independent particles, without local fields or spin–orbit coupling. The free electrons' damping isn't calculated, but taken as 0.1 eV. The transitions between bands are smeared by 0.1 eV, and their lifetimes, which would smooth peaks and dips, are left out.", "A reflectance is a flat surface's at normal incidence, and the colour is that of its mirror reflection in daylight. They and ε are means over polarisations. The film is free-standing and has that mean ε, and the sunlight is AM1.5G. The sphere is far smaller than the wavelength, and a value for a range is a mean over photon energy. The dip is the lowest clear local minimum from 390 to 750 nm, and its place is only rough.", "The lowest plasmon is taken as the first energy at which ε₁ rises through zero with an ε₂ under 2, or under 5 if that zero is sharp. The strongest peak of energy loss can lie far higher. Over 8 eV ε₁ often grazes zero, so the plasmon can be many eV wide, and another zero could have counted. Its energy hasn't been tested against measurement."], "values": {"unscreened_plasma_energy_of_free_electrons_eV": 4.75, "least_unscreened_plasma_energy_over_polarisations_eV": 4.4, "polarisation_of_plasmon_and_onset": "across c", "lowest_plasmon_eV": 12.98, "interband_onset_eV": null, "reflectance_percent": {"450 nm": 45, "550 nm": 44, "633 nm": 41, "650 nm": 41}, "permittivity_at_633_nm": {"ε1": 5.4, "ε2": 12}, "dip_in_reflectance": {"wavelength_nm": 660, "reflectance_percent": 40}, "interband_ε2": {"0.5 eV": 42, "0.75 eV": 29, "1 eV": 15, "1.25 eV": 12, "1.5 eV": 13, "2 eV": 13, "3 eV": 15, "5 eV": 9.8}, "colour_CIELAB": {"L*": 72, "a*": -2, "b*": -2, "C*": 3}, "sunlight_absorbed_by_an_opaque_piece_percent": 47, "daylight_through_a_10_nm_film_percent": 30, "width_of_hyperbolic_range_eV": 0.0, "absorption_of_a_small_sphere_in_water_um2_per_um3": {"400 to 700 nm": 14, "700 to 1350 nm": 9.3}, "mean_interband_ε2_from_800_to_2500_nm": 21}, "structure": {"cell": {"a": 3.225, "c": 7.303}, "sites": [["Sc", "2g", 0, 0, 0.2072], ["Ni", "1c", 0.5, 0.5, 0], ["In", "1d", 0.5, 0.5, 0.5]], "relaxed_in": "r²SCAN", "starting_structure": "a calculated one from the Alexandria database"}, "ground_state": {"method": "r²SCAN", "program": "dft", "energy_above_hull_meV_per_atom": 29, "magnetic_order": "none"}, "notes_on_the_results": {"notes": ["The free electrons' plasma energy is 4.75 eV (4.9 across c and 4.4 along c). The plasmon is given for light polarised across c, where the crystal conducts best. That polarisation's ε₁ first rises through zero at 1.44 eV, but with an ε₂ of 12 that is too damped to count as a plasmon. The lowest zero that is sharp, or has little loss, is the plasmon at 12.98 eV.", "Up to 8 eV, the mean ε₂ of the transitions between bands has a local peak of 16 at 2.4 eV. For light polarised across c, the ε₂ of the transitions between bands is already over 1 at 0.3 eV, the lowest energy that is looked at, so no onset is given. A clear window, in which it stays under 1 just above the plasmon, is looked for only where the plasmon lies under 5 eV.", "The absorption of a small sphere of it in water has no strong, clear peak between 0.5 and 5 eV, but rises to 53 μm² per μm³ by 5 eV. The sphere's plasmon needs ε₁ near −3.5 and a small ε₂.", "From 4.22 eV to 4.59 eV, ε₁ is negative for one polarisation and positive for another, and that is the widest of several such stretches. But to count as hyperbolic it has to be larger in size than ε₂ in both, and no such range is 0.05 eV wide. Within that stretch it comes nearest at 4.40 eV, where ε is −2.0 + 12i across c and 1.8 + 11i along c."]}, "run_times": {"this_property": ["r²SCAN single point with independent-particle optics (4 atoms, 768 k-points, 192-point k-mesh for the optics, 66 bands, k·p interpolation between the k-points): 36 s on 4 vCPUs (Intel Xeon)."]}}